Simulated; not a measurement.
{"formula": "LuAgPb", "space_group": "P-62m", "property": "optical response and colour of a metal", "method": {"name": "r²SCAN", "program": "dft", "known_error": "In our tests on 21 metals, its reflectance near 633 nm missed the measured one by 4 percentage points in the median, but by 19 to 28 in copper, TiN and AuAl₂, and in an earlier test by 38 in VN."}, "notes": ["The spectrum is that of independent particles, without local fields or spin–orbit coupling. The free electrons' damping isn't calculated, but taken as 0.1 eV. The transitions between bands are smeared by 0.1 eV, and their lifetimes, which would smooth peaks and dips, are left out.", "A reflectance is a flat surface's at normal incidence, and the colour is that of its mirror reflection in daylight. They and ε are means over polarisations. The film is free-standing and has that mean ε, and the sunlight is AM1.5G. The sphere is far smaller than the wavelength, and a value for a range is a mean over photon energy. The dip is the lowest clear local minimum from 390 to 750 nm, and its place is only rough.", "r²SCAN puts the filled d bands of Ag too high, so any transitions from them begin too low, in a true metal by some tenths of an eV.", "The lowest plasmon is taken as the first energy at which ε₁ rises through zero with an ε₂ under 2, or under 5 if that zero is sharp. The strongest peak of energy loss can lie far higher. Over 8 eV ε₁ often grazes zero, so the plasmon can be many eV wide, and another zero could have counted. Its energy hasn't been tested against measurement.", "The remaining notes are on the crystal's structure and ground state.", "A real form can lie above another if it is made at high pressure or temperature. DFT can also misrank two forms, as r²SCAN puts rutile above anatase, and hcp Co above bcc."], "caution": "The crystal's structure or ground state is in some doubt; see the notes after the results.", "structure": {"cell": {"a": 7.399, "c": 4.48}, "sites": [["Lu", "3f", 0.43, 0, 0], ["Ag", "3g", 0.7536, 0, 0.5], ["Pb", "1a", 0, 0, 0], ["Pb", "2d", "1/3", "2/3", 0.5]], "relaxed_in": "r²SCAN", "starting_structure": "a calculated one from the Materials Project"}, "values": {"unscreened_plasma_energy_of_free_electrons_eV": 1.67, "least_unscreened_plasma_energy_over_polarisations_eV": 1.36, "polarisation_of_plasmon_and_onset": "along c", "lowest_plasmon_eV": 13.26, "interband_onset_eV": null, "reflectance_percent": {"450 nm": 56, "550 nm": 54, "633 nm": 51, "650 nm": 50}, "permittivity_at_633_nm": {"ε1": 11, "ε2": 22}, "dip_in_reflectance": {"wavelength_nm": 660, "reflectance_percent": 50}, "interband_ε2": {"0.5 eV": 23, "0.75 eV": 19, "1 eV": 21, "1.25 eV": 27, "1.5 eV": 28, "2 eV": 22, "3 eV": 19, "5 eV": 6.7}, "colour_CIELAB": {"L*": 78, "a*": -2, "b*": -2, "C*": 2}, "sunlight_absorbed_by_an_opaque_piece_percent": 47, "daylight_through_a_10_nm_film_percent": 18, "width_of_hyperbolic_range_eV": 0.0, "absorption_of_a_small_sphere_in_water_um2_per_um3": {"400 to 700 nm": 10, "700 to 1350 nm": 3.5}, "mean_interband_ε2_from_800_to_2500_nm": 23}, "ground_state": {"method": "r²SCAN", "program": "dft", "energy_above_hull_meV_per_atom": 20, "magnetic_order": "none"}, "notes_on_the_results": {"notes": ["The free electrons' plasma energy is 1.67 eV (1.4 across c and 2.2 along c). The plasmon is given for light polarised along c, where the crystal conducts best. That polarisation's ε₁ first rises through zero at 0.29 eV, but with an ε₂ of 42 that is too damped to count as a plasmon. The lowest zero that is sharp, or has little loss, is the plasmon at 13.26 eV.", "Up to 8 eV, the mean ε₂ of the transitions between bands has local peaks of 28 at 1.4 eV and 26 at 2.3 eV. For light polarised along c, the ε₂ of the transitions between bands is already over 1 at 0.3 eV, the lowest energy that is looked at, so no onset is given. A clear window, in which it stays under 1 just above the plasmon, is looked for only where the plasmon lies under 5 eV.", "At 633 nm, depending on the polarisation, it reflects 52% across c and 48% along c, a contrast of 4 points.", "The absorption of a small sphere of it in water has no strong, clear peak between 0.5 and 5 eV, but rises to 79 μm² per μm³ by 5 eV. The sphere's plasmon needs ε₁ near −3.5 and a small ε₂.", "From 2.70 eV to 3.19 eV, ε₁ is negative for one polarisation and positive for another, and that is the widest of several such stretches. But to count as hyperbolic it has to be larger in size than ε₂ in both, and no such range is 0.05 eV wide. Within that stretch it comes nearest at 3.04 eV, where ε is −5.7 + 19i across c and 5.7 + 20i along c.", "The remaining notes are on the crystal's structure and ground state.", "The crystal lies 20 meV per atom above another structure of this formula, one built by analogy with a form of HoAgPb, in space group P6_3mc."]}, "run_times": {"this_property": ["r²SCAN single point with independent-particle optics (9 atoms, 360 k-points, 75 empty bands): 29 min on 4 vCPUs (AMD EPYC)."]}}